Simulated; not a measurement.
{"formula": "SrCa2Al2Ge2", "space_group": "Immm", "property": "plasma frequency and Fermi velocity", "method": {"name": "r²SCAN", "program": "The DFT code and BoltzTraP2 26.3.1", "known_error": "In our tests on 28 metals, its plasma frequencies missed the measured ones by 13% in the median and were mostly too high, most of all in the magnets Fe and FeSn, at 1.7 and 2.6 times the measured."}, "notes": ["BoltzTraP2 interpolated the bands from 507 irreducible k-points. The sums over the Fermi surface are at 300 K, without spin–orbit coupling. The plasma frequency is Drude's, unscreened. All electrons are taken to have one mean free path λ, which isn't calculated. Correlations that make electrons heavier are left out."], "values": {"plasma_frequency_eV": 2.58, "rms_fermi_velocity_1e5_m_per_s": 5.22, "resistivity_times_mean_free_path_1e-16_ohm_m2": 39.0, "lowest_plasma_frequency_eV": 0.91, "highest_plasma_frequency_eV": 3.25, "resistivity_times_mean_free_path_along_best_axis_1e-16_ohm_m2": 23.0, "resistivity_times_mean_free_path_along_worst_axis_1e-16_ohm_m2": 304}, "structure": {"cell": {"a": 4.166, "b": 4.685, "c": 18.563}, "sites": [["Sr", "2a", 0, 0, 0], ["Ca", "4j", 0.5, 0, 0.1865], ["Al", "4i", 0, 0, 0.4304], ["Ge", "4j", 0.5, 0, 0.3534]], "relaxed_in": "r²SCAN", "starting_structure": "a calculated one from the Open Quantum Materials Database"}, "ground_state": {"method": "r²SCAN", "program": "dft", "energy_above_hull_meV_per_atom": 0, "magnetic_order": "none"}, "notes_on_the_results": {"notes": ["The plasma frequency is 3.25 eV along a, 2.93 along b and 0.91 along c, with a root mean square of 2.58. On their own k-mesh, these sums have 0.24 states per eV and atom at the Fermi level.", "The resistivity times λ is 23.0 × 10⁻¹⁶ Ω m² along a, 33.2 along b and 304 along c, with a harmonic mean of 39.0."]}, "run_times": {"this_property": ["r²SCAN single point with band energies (7 atoms, 336 k-points, bands at 93 k-points): 24 s on 4 vCPUs (AMD EPYC).", "r²SCAN single point with band energies, 4 runs (7 atoms, 336 k-points): from 10 s (bands at 214 k-points) to 17 s (bands at 507 k-points) on 16 vCPUs (AMD EPYC), summing to 56 s.", "BoltzTraP2, band interpolation and Boltzmann transport, 3 runs (7 atoms): from 2 s (2 bands, 93 irreducible k-points) to 3 s (3 bands, 507 irreducible k-points) on 4 vCPUs (Intel Xeon), summing to 8 s.", "Together these used 17 vCPU-minutes."]}}